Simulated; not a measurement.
{"material": "amorphous SiO₂/largely crystalline HfO₂ with an oxide layer of 75% Tm and 25% C", "family": "dipole layers between amorphous silica and largely crystalline hafnia", "design": {"dopant": "Tm", "codopant": "C", "share": 25}, "added_cations_1e14_per_cm2": {"C": 1.81, "Tm": 5.44}, "method": "Learned potentials made this structure. NEP89 quenched the two films, and PET-MAD relaxed them, and then, with every mass set to 25 u, melted the middle of the stack at 5000 K, held it at 3200 K for 4.5 ps, cooled it to 1400 K in 9 ps and then to 100 K, and relaxed it. r²SCAN in our DFT code at 500 eV (PAW, Γ point, dipole correction) then relaxed it for up to 12 steps, towards 0.12 eV/Å. Atoms tagged 0 stayed where the potentials put them, and those tagged 2 moved as one body. The undoped stacks' and crystalline oxides' values were calculated beforehand in our DFT code, with the same PAW files. A threshold shift is the vacuum step of a blank, which is the same stack with a layer of HfO₂, less this stack's. The learned potential is poor for open 4f shells, so it melted Lu in place of Tm, and only the DFT relaxation tells the two apart. There Tm is trivalent, with its 4f electrons held in the core, so their levels are left out of the gap. In trials with C alone, no chain of bonds joined the silica to the hafnia in 12 of 16 cells. The shift of such a cell is that of two separate faces with the oxide between them, and not of a bonded gate stack. About half of the carbon was free CO₂.", "check_against_measurements": "This method missed its check: for six elements, differences between mean shifts were 0.32 V off, where 0.25 was allowed and predicting no change gives 0.44. That supports a large change's direction, and not its size. The other quantities are unchecked. No measured shift was compared for C. No measured shift was compared for Tm.", "limits": "There is no silicon channel, gate metal or fixed charge, and the layer was put at the interface by hand. The potentials have no explicit long-range electrostatics. PET-MAD's energies favour large dipoles more than r²SCAN's do, so it probably exaggerates differences between layers. The slab's free faces can set its gap. The melt's height is fixed by an assumed volume for each oxide, which the added thickness mostly repeats.", "note": "This is one small glass. Its step scatters from glass to glass by 0.6 to 1.2 V, depending on the layer, so only the mean of many is a prediction. A state's shares are as our DFT code divides it among the atoms, and another division would give other shares.", "caution": "Some of these results are doubtful; see the notes after them.", "zero_of_the_shifts": "The blank only adds HfO₂ to HfO₂, which should shift nothing, yet its vacuum step lies 0.26 ± 0.05 V from that of the stack with no layer, for an unknown cause. So the zero of these shifts is unsure by about that much, and those from the blank were mostly more negative than the measured ones.", "threshold_shift_of_all_cells_V": {"mean": -0.318, "standard_error": 0.092, "cells": 124, "mean_from_the_stack_with_no_layer": -0.047}, "r2SCAN": {"vacuum_step_hafnia_less_silica_eV": -1.383, "slab_gap_eV": 4.324, "highest_filled_state_shares": {"O": 0.95, "Si": 0.01, "Hf": 0.03, "Tm": 0.0, "C": 0.0}, "lowest_empty_state_shares": {"O": 0.41, "Si": 0.0, "Hf": 0.41, "Tm": 0.02, "C": 0.16}, "threshold_shift_V": -0.313, "largest_force_left_eV_per_angstrom": 0.524, "dopants": {"C": {"effective_coordination_number": 2.96, "oxygen_bond_angstrom": 1.279, "share_of_its_oxygens_on_Si": 0.0, "share_of_its_oxygens_on_Hf": 0.67}, "Tm": {"effective_coordination_number": 5.19, "oxygen_bond_angstrom": 2.22, "share_of_its_oxygens_on_Si": 0.2, "share_of_its_oxygens_on_Hf": 0.68}}, "Si_O_Si_bridges": 47, "oxygens_on_one_Si": 3, "O_O_bonds": 0}, "structure_from_the_learned_potentials": {"cell_angstrom": [10.5, 10.5, 29.0], "elements": "O O O O O Si Si O O O O O O O Si O O Si O O O Si Si Si Si O O Si O O O Si O Si O O O O O O O Si O O O Si O Si O O Si Si O O Si O Si O O Si Si O O O Si O Si O O Si O Si O O O O Hf Hf O Hf Hf O O O O O O O O Hf O O Hf Hf O Hf O Hf Hf O O O Hf O Hf Hf O Hf O Hf O O O O Hf O Hf Hf O Hf O Hf O Hf O O O O O O O O O O O O O O O Hf Hf Hf O O O O Tm C O O O O Tm C O O Tm O Tm O O Tm O O Tm", "tags": "000100001100000111100001011101001111100100100110101111101101001110011110211212212211111222212122211111211222112122121222111211122212112221212112111111111111111111111", "positions_angstrom": [[8.595, 2.858, 5.125], [7.49, 2.323, 7.435], [4.572, 2.184, 7.72], [5.421, 6.474, 11.361], [8.938, 7.068, 8.377], [7.246, 3.088, 6.026], [4.482, 1.883, 6.131], [7.182, 4.684, 6.309], [7.605, 3.277, 11.813], [4.524, 0.33, 9.456], [0.291, 10.341, 7.79], [3.583, 8.041, 5.673], [9.866, 8.601, 6.084], [5.073, 6.066, 6.238], [10.054, 2.414, 5.727], [9.891, 4.438, 11.57], [1.366, 5.547, 12.406], [4.683, 1.902, 9.322], [3.61, 2.597, 10.374], [5.875, 2.416, 5.446], [7.478, 7.368, 6.275], [3.532, 6.531, 6.277], [8.811, 2.454, 8.357], [5.852, 7.982, 10.925], [6.568, 6.095, 6.812], [8.768, 3.688, 9.342], [2.662, 9.508, 10.656], [3.729, 2.894, 11.992], [2.935, 6.519, 7.798], [3.514, 5.209, 9.848], [10.207, 0.818, 5.39], [3.209, 9.513, 6.261], [3.984, 4.573, 12.312], [10.046, 8.589, 11.475], [0.896, 8.782, 12.338], [2.592, 2.421, 12.983], [8.988, 1.14, 9.277], [2.65, 5.409, 5.464], [6.499, 6.269, 8.433], [6.144, 2.224, 9.977], [4.184, 0.282, 5.886], [2.167, 3.931, 6.005], [1.003, 5.506, 9.619], [8.343, 9.506, 7.902], [10.048, 2.59, 7.338], [7.726, 6.707, 9.394], [5.209, 2.304, 12.438], [9.527, 10.202, 8.799], [7.826, 5.617, 10.554], [0.786, 3.398, 5.301], [3.911, 5.886, 11.264], [2.504, 8.67, 12.082], [10.036, 9.405, 10.086], [4.778, 8.346, 9.771], [0.424, 5.668, 11.14], [2.064, 4.099, 7.639], [3.69, 9.473, 9.401], [3.01, 7.172, 11.628], [1.741, 9.798, 5.666], [8.48, 4.197, 10.831], [8.673, 8.107, 7.108], [3.147, 9.31, 7.863], [10.012, 7.012, 11.117], [6.064, 8.924, 12.228], [7.386, 9.763, 12.74], [3.262, 2.797, 5.6], [2.335, 5.307, 8.71], [7.29, 8.038, 10.187], [7.274, 0.701, 11.981], [6.555, 2.069, 11.554], [8.776, 9.038, 12.35], [0.245, 10.005, 6.2], [3.863, 2.768, 23.808], [1.843, 1.362, 16.941], [2.238, 4.298, 17.785], [1.421, 2.768, 23.869], [5.447, 1.543, 16.434], [2.571, 4.517, 23.443], [9.071, 8.017, 21.854], [7.636, 9.786, 16.285], [10.482, 6.266, 22.344], [9.112, 9.772, 23.804], [4.95, 6.264, 20.144], [2.553, 9.754, 19.125], [9.516, 9.177, 16.131], [4.928, 9.787, 20.264], [10.203, 1.037, 18.182], [9.111, 2.772, 23.807], [6.67, 2.769, 23.861], [2.57, 1.017, 23.442], [6.351, 1.02, 22.043], [2.343, 4.64, 15.052], [7.817, 4.519, 23.436], [3.657, 4.662, 19.329], [1.421, 9.766, 23.867], [10.484, 2.769, 22.338], [9.073, 1.025, 21.851], [9.007, 0.771, 19.698], [3.692, 0.806, 19.705], [5.385, 10.145, 16.028], [2.638, 2.642, 19.716], [4.308, 2.744, 15.366], [2.57, 8.016, 23.444], [10.24, 7.77, 18.123], [9.229, 7.097, 16.548], [5.232, 6.27, 22.334], [6.346, 4.52, 22.045], [7.817, 8.018, 23.436], [8.11, 9.666, 18.834], [2.306, 6.166, 16.707], [3.823, 1.02, 21.857], [10.442, 3.124, 15.084], [6.67, 6.27, 23.86], [3.864, 9.772, 23.814], [6.315, 6.381, 18.258], [3.822, 8.023, 21.857], [9.11, 8.06, 19.759], [7.82, 1.02, 23.434], [1.099, 1.018, 22.053], [10.486, 9.767, 22.338], [10.245, 6.233, 20.233], [9.138, 4.73, 19.586], [5.338, 2.936, 20.135], [5.233, 2.769, 22.335], [4.023, 6.506, 15.641], [8.225, 5.497, 17.482], [10.128, 2.822, 20.168], [1.097, 4.52, 22.057], [1.423, 6.267, 23.875], [3.866, 6.27, 23.811], [7.142, 4.011, 19.412], [6.671, 9.77, 23.862], [7.285, 7.804, 16.683], [10.262, 9.752, 20.27], [9.068, 4.525, 21.852], [3.819, 4.523, 21.854], [9.112, 6.268, 23.816], [2.736, 6.499, 18.797], [1.099, 8.013, 22.055], [1.084, 2.64, 18.384], [5.232, 9.77, 22.339], [3.872, 8.068, 19.613], [7.704, 6.626, 19.693], [6.348, 8.02, 22.045], [5.014, 4.844, 17.921], [7.188, 1.819, 19.588], [4.536, 4.734, 14.583], [6.572, 2.913, 19.704], [0.45, 6.298, 15.817], [7.39, 9.906, 14.333], [8.595, 5.51, 14.764], [7.482, 1.492, 16.527], [8.74, 3.396, 16.31], [7.306, 5.233, 14.624], [4.68, 1.408, 18.156], [3.256, 9.066, 13.443], [0.933, 9.724, 17.536], [5.084, 7.938, 18.106], [0.371, 4.975, 14.136], [2.277, 8.324, 16.542], [10.035, 3.893, 17.941], [3.991, 8.626, 15.36], [6.489, 5.968, 14.049], [6.886, 4.116, 15.168], [2.11, 2.491, 15.092]]}, "structure_after_r2SCAN": {"cell_angstrom": [10.5, 10.5, 29.0], "elements": "O O O O O Si Si O O O O O O O Si O O Si O O O Si Si Si Si O O Si O O O Si O Si O O O O O O O Si O O O Si O Si O O Si Si O O Si O Si O O Si Si O O O Si O Si O O Si O Si O O O O Hf Hf O Hf Hf O O O O O O O O Hf O O Hf Hf O Hf O Hf Hf O O O Hf O Hf Hf O Hf O Hf O O O O Hf O Hf Hf O Hf O Hf O Hf O O O O O O O O O O O O O O O Hf Hf Hf O O O O Tm C O O O O Tm C O O Tm O Tm O O Tm O O Tm", "tags": "000100001100000111100001011101001111100100100110101111101101001110011110211212212211111222212122211111211222112122121222111211122212112221212112111111111111111111111", "positions_angstrom": [[8.595, 2.858, 5.125], [7.49, 2.323, 7.435], [4.572, 2.184, 7.72], [5.182, 6.449, 11.452], [8.938, 7.068, 8.377], [7.246, 3.088, 6.026], [4.482, 1.883, 6.131], [7.182, 4.684, 6.309], [7.701, 3.226, 11.754], [4.583, 0.318, 9.475], [0.291, 10.341, 7.79], [3.583, 8.041, 5.673], [9.866, 8.601, 6.084], [5.073, 6.066, 6.238], [10.054, 2.414, 5.727], [10.006, 4.488, 11.511], [1.72, 5.405, 11.953], [4.747, 1.888, 9.28], [3.686, 2.672, 10.235], [5.875, 2.416, 5.446], [7.478, 7.368, 6.275], [3.532, 6.531, 6.277], [8.811, 2.454, 8.357], [5.705, 7.889, 10.961], [6.568, 6.095, 6.812], [8.823, 3.712, 9.32], [2.611, 9.574, 10.617], [3.79, 2.883, 11.854], [2.935, 6.519, 7.798], [3.377, 5.313, 9.934], [10.207, 0.818, 5.39], [3.209, 9.513, 6.261], [4.036, 4.48, 12.338], [10.053, 8.644, 11.502], [0.842, 9.032, 12.378], [2.514, 2.335, 12.62], [9.006, 1.146, 9.278], [2.65, 5.409, 5.464], [6.499, 6.269, 8.433], [6.227, 2.263, 9.851], [4.184, 0.282, 5.886], [2.167, 3.931, 6.005], [0.882, 5.586, 9.395], [8.343, 9.506, 7.902], [10.048, 2.59, 7.338], [7.704, 6.725, 9.398], [5.255, 2.22, 12.279], [9.527, 10.202, 8.799], [7.914, 5.646, 10.574], [0.786, 3.398, 5.301], [3.576, 5.891, 11.471], [2.46, 8.914, 12.127], [10.015, 9.381, 10.076], [4.684, 8.306, 9.78], [0.51, 5.705, 10.945], [2.064, 4.099, 7.639], [3.683, 9.493, 9.398], [2.993, 7.376, 11.954], [1.741, 9.798, 5.666], [8.546, 4.208, 10.809], [8.673, 8.107, 7.108], [3.147, 9.31, 7.863], [10.2, 7.048, 11.228], [5.977, 8.904, 12.222], [7.333, 9.77, 12.566], [3.262, 2.797, 5.6], [2.335, 5.307, 8.71], [7.164, 7.983, 10.221], [7.308, 0.624, 11.667], [6.619, 2.041, 11.412], [8.691, 8.923, 12.294], [0.245, 10.005, 6.2], [3.79, 2.652, 23.118], [1.914, 1.076, 16.725], [2.24, 4.102, 17.29], [1.348, 2.651, 23.179], [5.552, 1.345, 15.974], [2.498, 4.401, 22.753], [8.998, 7.9, 21.165], [7.646, 9.608, 16.004], [10.409, 6.15, 21.655], [9.039, 9.656, 23.115], [4.952, 6.106, 19.446], [2.438, 9.503, 18.604], [9.484, 8.948, 15.575], [4.845, 9.652, 19.571], [9.984, 1.128, 17.387], [9.038, 2.655, 23.117], [6.597, 2.653, 23.172], [2.497, 0.901, 22.752], [6.278, 0.903, 21.354], [2.357, 4.31, 14.746], [7.744, 4.402, 22.746], [3.665, 4.48, 18.726], [1.348, 9.649, 23.178], [10.411, 2.652, 21.649], [9.0, 0.909, 21.161], [8.927, 0.741, 18.995], [3.55, 0.632, 19.035], [5.466, 9.933, 15.789], [2.592, 2.508, 19.23], [4.299, 2.418, 14.929], [2.497, 7.9, 22.755], [10.17, 7.538, 17.499], [9.208, 6.883, 15.884], [5.159, 6.153, 21.645], [6.273, 4.403, 21.355], [7.744, 7.902, 22.747], [8.042, 9.561, 18.154], [2.193, 5.999, 16.201], [3.75, 0.903, 21.167], [10.578, 2.71, 14.649], [6.597, 6.153, 23.17], [3.79, 9.655, 23.124], [6.272, 6.241, 17.606], [3.749, 7.907, 21.168], [9.051, 7.932, 19.095], [7.747, 0.903, 22.744], [1.026, 0.902, 21.363], [10.413, 9.65, 21.648], [10.189, 6.146, 19.58], [9.058, 4.694, 18.89], [5.27, 2.943, 19.464], [5.16, 2.652, 21.646], [3.821, 6.397, 15.107], [8.21, 5.382, 16.951], [10.058, 2.649, 19.508], [1.024, 4.403, 21.367], [1.35, 6.15, 23.185], [3.793, 6.153, 23.121], [7.07, 3.924, 18.632], [6.598, 9.654, 23.173], [7.252, 7.601, 16.167], [10.2, 9.692, 19.502], [8.995, 4.409, 21.162], [3.746, 4.407, 21.165], [9.039, 6.152, 23.126], [2.655, 6.29, 18.289], [1.026, 7.897, 21.366], [1.063, 2.548, 17.908], [5.159, 9.654, 21.649], [3.772, 7.915, 18.953], [7.636, 6.537, 19.089], [6.275, 7.904, 21.356], [4.939, 4.741, 17.106], [7.129, 1.782, 19.099], [4.616, 4.509, 14.572], [6.503, 2.873, 19.059], [0.451, 6.129, 15.148], [7.372, 10.17, 14.092], [8.707, 5.01, 14.342], [7.527, 1.251, 16.324], [8.915, 2.896, 15.9], [7.417, 4.767, 14.355], [4.675, 1.334, 17.641], [3.162, 9.531, 13.434], [0.814, 9.538, 17.045], [4.924, 7.742, 17.382], [0.513, 4.549, 13.692], [2.179, 8.158, 16.163], [10.129, 3.915, 17.361], [4.004, 8.499, 15.135], [6.57, 5.626, 14.035], [7.033, 3.602, 14.809], [2.194, 2.083, 14.712]]}, "notes_on_the_results": {"known_limit": "Where our DFT code holds a lanthanide's 4f shell in the core, it uses pslibrary's PAW files with an added f projector. That projector was set by agreement with VASP, so a repeat in VASP isn't wholly independent. "}, "run_times": ["melt and quench of 2 cells with the learned potential PET-MAD, 64 runs (165 atoms): 2,733 to 6,020 s each on 4 vCPUs (AMD EPYC).", "r²SCAN relaxation in our DFT code, 126 runs (165 atoms): 150 to 1,183 s each on 16 vCPUs (AMD EPYC, Intel Xeon).", "HSE06 single point in our DFT code, 4 runs (165 atoms): 540 to 1,807 s each on 16 vCPUs (AMD EPYC, Intel Xeon)."]}